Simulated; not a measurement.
{"formula": "SrCuSn6", "space_group": "P4/mmm", "property": "plasma frequency and Fermi velocity", "method": {"name": "r²SCAN", "program": "The DFT code and BoltzTraP2 26.3.1", "known_error": "In our tests on 28 metals, its plasma frequencies missed the measured ones by 13% in the median and were mostly too high, most of all in the magnets Fe and FeSn, at 1.7 and 2.6 times the measured."}, "notes": ["BoltzTraP2 interpolated the bands from 1470 irreducible k-points. The sums over the Fermi surface are at 300 K, without spin–orbit coupling. The plasma frequency is Drude's, unscreened. All electrons are taken to have one mean free path λ, which isn't calculated. Correlations that make electrons heavier are left out.", "The remaining notes are on the crystal's structure and ground state.", "r²SCAN puts grey tin, the reference for Sn, about 0.1 eV per atom too far below white tin, the metal (against the real difference in Mehl et al., arXiv:2010.07168). So a metal's formation energy can be about 0.1 eV too high for each Sn atom, as our fit to measured intermetallics also finds, with a wide scatter. That changes its energy above the hull only where elemental Sn is a competing phase."], "values": {"plasma_frequency_eV": 4.97, "rms_fermi_velocity_1e5_m_per_s": 8.12, "resistivity_times_mean_free_path_1e-16_ohm_m2": 17.4, "lowest_plasma_frequency_eV": 4.92, "highest_plasma_frequency_eV": 5.08, "resistivity_times_mean_free_path_along_best_axis_1e-16_ohm_m2": 15.9, "resistivity_times_mean_free_path_along_worst_axis_1e-16_ohm_m2": 18.3}, "structure": {"cell": {"a": 4.675, "c": 10.371}, "sites": [["Sr", "1a", 0, 0, 0], ["Cu", "1b", 0, 0, 0.5], ["Sn", "2h", 0.5, 0.5, 0.1485], ["Sn", "4i", 0, 0.5, 0.3453]], "relaxed_in": "r²SCAN", "starting_structure": "a calculated one from the Alexandria database"}, "ground_state": {"method": "r²SCAN", "program": "dft", "energy_above_hull_meV_per_atom": 167, "magnetic_order": "none"}, "notes_on_the_results": {"notes": ["The plasma frequency is 4.92 eV in the ab plane and 5.08 along c, with a root mean square of 4.97. On their own k-mesh, these sums have 0.41 states per eV and atom at the Fermi level.", "The resistivity times λ is 18.3 × 10⁻¹⁶ Ω m² in the ab plane and 15.9 along c, with a harmonic mean of 17.4."]}, "run_times": {"this_property": ["r²SCAN single point with band energies, 2 runs (8 atoms, 196 k-points): 21 s (bands at 40 k-points) and 26 s (bands at 105 k-points) on 4 vCPUs (Intel Xeon).", "r²SCAN single point with band energies, 7 runs (8 atoms, 196 k-points): from 9 s (bands at 594 k-points) to 29 s (bands at 1,470 k-points) on 16 vCPUs, summing to 1.7 min.", "BoltzTraP2, band interpolation and Boltzmann transport, 5 runs (8 atoms, 5 bands): from 7 s (40 irreducible k-points) to 33 s (1,470 irreducible k-points) on 4 vCPUs (AMD EPYC), summing to 80 s.", "Together these used 35 vCPU-minutes."]}}